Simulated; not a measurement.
{"what": "Modifying a surface, as before an etch: H replaced by I, on 4H-SiC(0001), with one H on each top Si atom", "coverage": "1 exchange in the cell, which is 1.0 per nm², or 1/12 for each (1×1) cell of the unreconstructed face", "series": "The coverage changes, through 1, 3, 6, 9 and 12 in the cell.", "method": "Plane-wave PAW DFT in our DFT code, with a smooth cutoff centred on 570 eV, a Γ-centred 3×3 mesh, a dipole correction, and Gaussian smearing of 0.02 eV, extrapolated to zero. Slabs and gases were relaxed in r²SCAN+rVV10. RPBE, rev-vdW-DF2 and HSE06 are single points on the r²SCAN+rVV10 structures and lattice, and of those only rev-vdW-DF2 has dispersion. The cell keeps the untreated lattice, so a modified layer can be strained. Energies have no zero-point, thermal or spin–orbit terms, and none is a barrier. Each slab's energy had a search for lower electronic states, spin-polarised ones included (a lighter one in HSE06). Each gas is the lowest of a few shapes, in each functional's own lowest spin, which needn't be the measured ground state.", "starting_surface": "C₄₈H₂₄Si₄₈, over 98.3 Å². The slab was cut from the bulk crystal, with 4 bilayers and an H-capped back. The lowest bilayer and its H are held. It ends on a hexagonally stacked bilayer, which is one of this polytype's two sorts of terrace.", "search": "Basin hopping with short anneals, on the learned potentials PET-MAD-XS and PET-MAD-S (1.6), which have no spin, tried 6,036 structures, with the added atoms on the surface, in its bonds and beneath it. The lowest structures with other added elements were also tried here, first on a learned potential. The surface's own atoms could move, but none was added or lost beyond the exchange, which fixes only the net composition. A structure didn't count if a molecule had come off (but for a hydride that hydrogen bonds hold), if two like added atoms had bonded, if one lay among the held atoms, or if it stood over 6 Å above the starting top. DFT calculated 1 of them and relaxed 1, with PET-MAD-S choosing the optimiser's steps. The lowest in this cell needn't be the real surface's form, nor one that it can reach.", "known_errors": "This kind's check against measurements passed for structures, and missed for energies and levels. In r²SCAN+rVV10, 25 bond lengths of adatoms on metals, Si and Ge were off by a mean 1.3% (0.03 Å), and the commonest site was right in all 30 layers, though for I on Ni(100) the lowest structure was a rebuilt one, and not the measured overlayer. It overbound H, O, Cl and I on metals by a mean 12% of the bond to the free atom (0.41 eV in 14 cases, against a mark of 8%), and by 28% in the four with a halogen. On those 14, rev-vdW-DF2 erred by 12% and RPBE by 5%. They take the lowest calculated coverage, which can be below the measured one. In r²SCAN+rVV10, eight changes of a work function, ionisation energy or electron affinity were off by a mean 38% (0.51 eV, against a mark of 25%), and 11 of 12 measured signs were right. The largest error was 87% (2.6 eV), for O on diamond, where the search found a rebuilt layer that the real surface needn't have. No binding energy was checked on a semiconductor. Against nine measured enthalpies of reactions among main-group gases, the bare electronic energies were off by a mean 2% (0.16 eV) in r²SCAN+rVV10, 8% in RPBE, 5% in rev-vdW-DF2 and 2% in HSE06. Against four of tungsten's fluorides, which also lack spin–orbit coupling, r²SCAN+rVV10 overbound by a mean 7% (0.9 eV). Removal energies haven't been checked against measurements, and aren't etch rates. They can jump by several eV between coverages, with how well the hole heals. Of about 1,600 whose remaining atoms another calculation also reached, a fifth were over 10% lower with the rest in its lowest known form. RPBE's removal energies can be far below the others'. In one test each on Si, TiN and HfO₂, relaxing the slabs in RPBE at its own volume raised them by 1, 5 and 19% (up to 0.65 eV), which closed under a fifth of that difference. A second search, twice as hard and from another seed, ended over 0.05 eV a cell above or below the first in 3 of 78 plain overlayers, and in 33 of 76 rebuilt layers. Those 33 differed by a median 3% of the mean reaction energy (0.04 eV), and four by over 10%. On the same structures and one k-point, VASP differed from our DFT code by a mean 0.7% in both 173 reaction energies (0.01 eV) and 100 removal energies (0.03 eV).", "lowest_structure_in_r²SCAN+rVV10": "The added atoms lie on the surface, and break none of its back bonds.", "reaction_energies_eV (negative is downhill)": [{"reaction": "H(surface) + HI(g) → I(surface) + H₂(g)", "mean_from_the_starting_surface": {"r²SCAN+rVV10": -0.84, "RPBE": -0.4, "rev-vdW-DF2": -0.81, "HSE06": -0.55}, "methods_on_its_sign": "they agree"}, {"reaction": "H(surface) + 1/2 I₂(g) → I(surface) + 1/2 H₂(g)", "mean_from_the_starting_surface": {"r²SCAN+rVV10": -0.89, "RPBE": -0.44, "rev-vdW-DF2": -0.82, "HSE06": -0.63}, "methods_on_its_sign": "they agree"}], "taking_off_an_atom": {"about": "The energy to take one atom of the surface into the gas, alone or with ligands from within 5 Å. PET-MAD-S ranked up to 12 unlike atoms that have enough within that reach, mostly with only their own and the nearest others, and DFT relaxed what the easiest of those left behind. That had no further search, so each value is an upper bound on its reaction's energy in this cell. A lone atom was taken from a modified site. Bonds and moves are net changes, since a like atom can drop into the hole. Only these products were tried.", "from_this_surface": [{"leaves_as": "SiI(g)", "its_unpaired_electrons_in_r²SCAN+rVV10": 1, "energy_eV": {"r²SCAN+rVV10": 8.28, "RPBE": 6.83, "rev-vdW-DF2": 7.94, "HSE06": 7.88}, "methods_on_the_sign": "they agree", "bonds_cut": {"C–Si": 3, "Si–H": 1, "Si–I": 1}, "net_bonds_gained_by_the_rest": {"C–H": 1}, "its_ligands": "It had none of its 1 ligand, and took 1 from other atoms.", "atoms_tried": 2, "largest_move_of_the_rest_Å": 1.93}], "from_the_starting_surface": [{"leaves_as": "SiH(g)", "its_unpaired_electrons_in_r²SCAN+rVV10": 1, "energy_eV": {"r²SCAN+rVV10": 8.94, "RPBE": 7.86, "rev-vdW-DF2": 8.6, "HSE06": 8.72}, "methods_on_the_sign": "they agree", "bonds_cut": {"C–Si": 3, "Si–H": 2}, "net_bonds_gained_by_the_rest": {"C–H": 1}, "its_ligands": "It had 1 of its 1 ligand, but by the net change it left 1 of those behind, and took 1 from other atoms.", "atoms_tried": 1, "largest_move_of_the_rest_Å": 1.93}]}, "the_modified_layer": {"about": "All in r²SCAN+rVV10, as means over each group. For the surface's own atoms, two numbers are the values before and after the modification. Bonds are judged by distance. A back bond joins two of the starting surface's atoms, other than H and terminal groups, and counts as broken once it's 25% longer or another atom has gone into it. ICOHP (more negative for a stronger covalent bond, and not a bond energy) and the bond order ICOBI come from our DFT code's own, still provisional projection, and compare only between bonds of the same elements. Bader's charges are left out where their basins are in doubt. Löwdin's depend on the projection, and show only trends.", "added_atoms": [{"atoms": "1 I, bonded to 1 Si", "height_over_those_Å": 2.49, "Bader_charge_e": -0.58, "Löwdin_charge_e": -0.12, "I–Si": {"length_Å": 2.487, "ICOHP_eV": -5.38, "ICOBI": 0.89}}], "lowest_and_highest_added_atom_over_the_starting_top_Å": [0.99, 0.99], "mean_distance_to_the_nearest_like_added_atom_Å": {"I": 10.65}, "the_surface's_atoms": [{"atoms": "1 Si, bonded to 1 I of the added atoms", "rise_Å": -0.01, "Bader_charge_e": [2.87, 2.73], "change_of_Löwdin_charge_e": 0.0, "back_bonds_an_atom": {"before": 3.0, "kept": 3.0}, "kept_back_bonds": {"to": "C", "length_Å": [1.879, 1.873], "ICOHP_eV": [-7.02, -7.13], "ICOBI": [0.842, 0.841]}}], "broken_back_bonds_in_the_cell": 0}, "levels_eV": {"about": "The edges are the highest filled and lowest empty levels on the mesh, from the vacuum over the top face. The whole slab's are often states of its untreated back, so the upper half's take only levels with a third or more of their weight above about the starting slab's middle, and can jump by 1 eV or more as a level crosses that share. They are a thin slab's, which may be surface states, and aren't the bulk's ionisation energy or electron affinity.", "edges": {"r²SCAN+rVV10": {"before": {"whole_slab": [-6.13, -3.29], "upper_half": [-6.39, -3.29]}, "after": {"whole_slab": [-6.26, -3.44], "upper_half": [-6.51, -3.44]}}, "HSE06": {"before": {"whole_slab": [-6.5, -3.08], "upper_half": [-6.76, -3.08]}, "after": {"whole_slab": [-6.64, -3.24], "upper_half": [-6.9, -3.24]}}}, "rise_of_the_vacuum_level_over_the_held_atoms'_potential": {"r²SCAN+rVV10": 0.13, "RPBE": 0.11, "rev-vdW-DF2": 0.11, "HSE06": 0.15}}, "other_structures": {"others_that_r²SCAN+rVV10_relaxed_to_within_0.01_to_0.2_eV_a_cell": 0}, "structure": {"about": "Relaxed in r²SCAN+rVV10, in Cartesian Å, and without its 78 deepest atoms.", "cell": [[10.652, 0.0, 0.0], [-5.326, 9.225, 0.0], [0.0, 0.0, 30.0]], "added": ["I 7.99 1.54 13.75"], "others": ["H 5.28 3.11 12.76", "H -5.27 9.20 12.76", "H 0.05 3.10 12.76", "H -2.67 4.67 12.76", "H -0.05 9.19 12.76", "H 2.66 7.63 12.76", "H 5.33 6.14 12.76", "H 0.00 6.16 12.76", "H 2.65 1.54 12.76", "H 2.66 4.61 12.75", "H -2.66 7.69 12.75", "Si -5.31 9.22 11.28", "Si 5.31 3.08 11.28", "Si -2.66 4.63 11.28", "Si 0.01 3.08 11.28", "Si 2.66 7.67 11.28", "Si -0.01 9.22 11.28", "Si 0.00 6.15 11.27", "Si 2.66 1.54 11.27", "Si 5.33 6.15 11.27", "Si 7.99 1.54 11.27", "Si -2.66 7.69 11.26", "Si 2.66 4.61 11.26", "C 1.77 9.22 10.67", "C 7.10 3.08 10.67", "C -0.89 1.54 10.67", "C 4.44 1.54 10.66", "C 4.44 7.69 10.66", "C -0.89 4.61 10.66", "C -0.89 7.68 10.64", "C -3.55 9.22 10.64", "C 1.78 3.07 10.64", "C 1.77 6.15 10.64", "C 4.44 4.62 10.64", "C 7.10 6.15 10.64", "Si 1.77 9.22 8.77", "Si 7.10 3.08 8.77", "Si -0.89 1.54 8.77", "Si -0.89 4.61 8.76", "Si 4.44 1.54 8.76", "Si 4.44 7.69 8.76"]}, "beyond_DFT": {"method": "The RPA is exact exchange and the random-phase approximation's correlation on PBEsol's orbitals, in our DFT code, as single points without spin on the r²SCAN+rVV10 structures, and rSE adds renormalised single excitations. The slabs have one shifted k-point, or 2×2 where that needed a large correction, and 10 Å or more of vacuum, and the response a cutoff of 200 eV, with our DFT code's own corrections for the mesh and that cutoff. A 2×2 mesh moved three such energies by at most 2%, and six with large corrections by 1 to 22% (about 0.02 eV at most). 400 eV moved three on Si(100) by about 1%. These values haven't been checked against measurements.", "k_mesh": "1×1", "reaction": "H(surface) + HI(g) → I(surface) + H₂(g)", "mean_from_the_starting_surface_eV": {"RPA": -0.82, "RPA+rSE": -0.88}}, "run_times": ["r²SCAN+rVV10 relaxation of the starting surface in our DFT code, with other functionals' single points (120 atoms): 1,669 s on 16 vCPUs (Intel Xeon).", "r²SCAN+rVV10 relaxations of a gas in our DFT code, with other functionals' single points, 5 runs (2 atoms): 29 to 686 s each on 8 vCPUs (AMD EPYC).", "relaxations with the treatment undone, on the learned potential PET-MAD-S (1.6): 142 s on 16 vCPUs (Intel Xeon).", "r²SCAN+rVV10 relaxations of the surfaces that products leave behind, in our DFT code, with other functionals' single points, 4 runs (118 atoms): 731 to 1,719 s each on 16 vCPUs (AMD EPYC, Intel Xeon).", "HSE06 single points in our DFT code, from r²SCAN+rVV10's states (120 atoms): 1,717 s on 32 vCPUs (Intel Xeon).", "HSE06 single points in our DFT code, from r²SCAN+rVV10's states, 3 runs (118 to 120 atoms): 40 to 75 s each on one H100.", "basin hopping on the learned potentials PET-MAD-XS and PET-MAD-S (1.6), 2 runs (120 atoms): 1,202 to 1,573 s each on 16 vCPUs (Intel Xeon).", "r²SCAN+rVV10 relaxations of a coverage's candidates in our DFT code, with other functionals' single points (120 atoms): 1,168 s on 16 vCPUs (Intel Xeon).", "relaxations with a learned potential, and not DFT (120 atoms): 1 s on one shared H100.", "the RPA on PBEsol's orbitals, in our DFT code, 3 runs (2 to 120 atoms): 11 to 41 s each on one H100.", "the RPA on PBEsol's orbitals, in our DFT code (2 atoms): 12 s on one H200."]}